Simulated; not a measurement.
{"formula": "Zr3NbRu2", "space_group": "P4/mmm", "property": "plasma frequency and Fermi velocity", "method": {"name": "r²SCAN", "program": "The DFT code and BoltzTraP2 26.3.1", "known_error": "In our tests on 28 metals, its plasma frequencies missed the measured ones by 13% in the median and were mostly too high, most of all in the magnets Fe and FeSn, at 1.7 and 2.6 times the measured."}, "notes": ["BoltzTraP2 interpolated the bands from 1125 irreducible k-points. The sums over the Fermi surface are at 300 K, without spin–orbit coupling. The plasma frequency is Drude's, unscreened. All electrons are taken to have one mean free path λ, which isn't calculated. Correlations that make electrons heavier are left out."], "values": {"plasma_frequency_eV": 4.98, "rms_fermi_velocity_1e5_m_per_s": 5.22, "resistivity_times_mean_free_path_1e-16_ohm_m2": 10.7, "lowest_plasma_frequency_eV": 3.86, "highest_plasma_frequency_eV": 5.46, "resistivity_times_mean_free_path_along_best_axis_1e-16_ohm_m2": 8.74, "resistivity_times_mean_free_path_along_worst_axis_1e-16_ohm_m2": 19.4}, "structure": {"cell": {"a": 3.265, "c": 10.307}, "sites": [["Zr", "1a", 0, 0, 0], ["Zr", "2g", 0, 0, 0.3162], ["Nb", "1d", 0.5, 0.5, 0.5], ["Ru", "2h", 0.5, 0.5, 0.1574]], "relaxed_in": "r²SCAN", "starting_structure": "a calculated one from the Alexandria database"}, "ground_state": {"method": "r²SCAN", "program": "dft", "energy_above_hull_meV_per_atom": 48, "magnetic_order": "none"}, "notes_on_the_results": {"notes": ["The plasma frequency is 5.46 eV in the ab plane and 3.86 along c, with a root mean square of 4.98. On their own k-mesh, these sums have 0.64 states per eV and atom at the Fermi level.", "The resistivity times λ is 8.74 × 10⁻¹⁶ Ω m² in the ab plane and 19.4 along c, with a harmonic mean of 10.7."]}, "run_times": {"this_property": ["r²SCAN single point with band energies, 5 runs (6 atoms, 392 k-points): from 9 s (bands at 84 k-points) to 34 s (bands at 320 k-points) on 4 vCPUs (AMD EPYC), summing to 1.8 min.", "r²SCAN single point with band energies, 2 runs (6 atoms, 392 k-points): 8 s (bands at 459 k-points) and 14 s (bands at 1,125 k-points) on 16 vCPUs (AMD EPYC).", "BoltzTraP2, band interpolation and Boltzmann transport, 4 runs (6 atoms, 6 bands): from 5 s (84 irreducible k-points) to 15 s (1,125 irreducible k-points) on 4 vCPUs (AMD EPYC), summing to 33 s.", "Together these used 15 vCPU-minutes."]}}